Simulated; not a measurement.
{"formula": "TiGe", "space_group": "Cmcm", "property": "phonon-limited electrical resistivity", "method": {"name": "Harmonic phonons and their coupling to the electrons by linear response in r²SCAN, without spin–orbit coupling, and then the Boltzmann equation, whose result our own script scales to the converged plasma energy", "program": "dft", "known_error": "In our tests it gave 0.35 to 1.6 times the measured resistivities of 37 compounds, and typically 0.85 times."}, "notes": ["The mesh of phonons stands for a supercell 11 Å wide. The electrons' smearing of 0.4 eV, with which the phonons were calculated, can hide a weak charge-density wave. For the sums over the Fermi surface, the phonons and their coupling were interpolated onto a much denser mesh.", "The resistivity that is given without an axis is the inverse of the conductivity's mean over directions, the mean free path is a mean too, and the plasma energy a root mean square.", "In our tests on 20 superconductors, λ in r²SCAN was typically 1.5 times the value inferred from experiment."], "caution": "Some of these results are doubtful; see the notes after them.", "values": {"resistivity_300K_microohm_cm": 39, "resistivity_by_axis_300K_microohm_cm": {"a": 41, "b": 42, "c": 35}, "resistivity_rise_300K_percent_per_K": 0.38, "resistivity_77K_microohm_cm": 4.7, "resistivity_of_8nm_wire_along_best_of_three_axes_300K_microohm_cm": 53, "current_weighted_mean_free_path_300K_nm": 6.4, "drude_lifetime_300K_fs": 16, "electronic_thermal_conductivity_by_wiedemann_franz_300K_W_per_m_K": 19, "plasma_energy_eV": 2.8, "plasma_energy_by_axis_eV": {"a": 2.8, "b": 2.7, "c": 3.0}, "root_mean_square_fermi_speed_1e6_m_per_s": 0.33, "states_of_both_spins_at_fermi_level_per_eV_per_atom": 0.46, "electron_phonon_coupling_lambda": 0.31, "transport_electron_phonon_coupling": 0.3, "phonon_energy_below_which_half_of_the_transport_coupling_lies_meV": 22, "phonon_energy_below_which_half_of_the_resistivity_at_77K_lies_meV": 16}, "measured": ["Measured on TiGe (Pnma): resistivity 152.2 μΩ cm (298 K)."], "structure": {"cell": {"a": 3.62, "b": 9.571, "c": 3.688}, "sites": [["Ti", "4c", 0, 0.1385, 0.25], ["Ge", "4c", 0, 0.406, 0.25]], "relaxed_in": "r²SCAN", "starting_structure": "a calculated one from the Open Quantum Materials Database"}, "ground_state": {"method": "r²SCAN", "program": "dft", "energy_above_hull_meV_per_atom": 39, "magnetic_order": "none"}, "notes_on_the_results": {"notes": ["In μΩ cm, the resistivity is 1207 times the transport coupling, λ_tr, over the square of the plasma energy in eV, times 0.93 for how fully 300 K excites the phonons, and times 0.95 for the rest: the current favours the states that scatter least, and the bands change within kT of the Fermi level. The rise with temperature and the value at 77 K are by Ziman's formula, which at 77 K lay 10 to 80% above the full Boltzmann equation in our tests.", "The wire is a square one along c, the best of three directions at right angles, whose walls scatter every electron diffusely. Wires in other directions may differ: in our two tests on cubic metals, they gave up to 7% more in NiAl, and about twice as much in ReO₃.", "The mean free path isn't scaled to the converged plasma energy, and its convergence with the mesh for the Fermi surface wasn't checked. With an eighth of the points on the mesh for the Fermi surface, the resistivity comes out 3% lower, and changes by up to 6% along single directions, and the wire's differs by 9%. That is usually mostly the coarser mesh's own error, and no error bar. The full mesh's density of states is within 3% of the converged one. The phonons' own mesh wasn't refined. At q = (0, 0, 0.5), q = (0, 1, 0.5) and q = (0.5, 0.5, 0.5) in the reciprocal axes of the cell that is given, where a distortion would double the primitive cell, the phonons are merely interpolated, so an instability there could be missed."]}, "run_times": {"this_property": ["r²SCAN single point (4 atoms, 144 k-points): 2 s on 4 vCPUs (Intel Xeon 6975P-C).", "r²SCAN relaxation, 2 runs (4 atoms, 2 steps): 6 s (560 k-points) and 15 s (3,234 k-points) on 4 vCPUs.", "r²SCAN DFPT electron–phonon coupling with its ground state, Boltzmann resistivity and Eliashberg equations (4 atoms, 972 k-points, 36-point q-mesh, 18,432-point fine k- and q-mesh): 42 min on 60 vCPUs (Intel Xeon).", "Together these used 42 vCPU-hours."]}}